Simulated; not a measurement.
{"formula": "Re3Se4Br", "space_group": "P2_1/c", "property": "band gap", "method": {"name": "HSE06, without phonons or spin–orbit coupling, but for the values that name the coupling", "program": "dft", "known_error": "We have no test on such crystals, and in our tests on other compounds of early transition metals HSE06 was usually wider than the measured gap, mostly an edge of absorption, by 0.4 to 1.0 eV."}, "notes": ["HSE06's band edges were sought on its k-mesh, at points where the ground state's bands lie at or near their edges, and where its own levels pointed to a narrower gap. So a place that symmetry doesn't fix is usually taken from those bands, and is only rough.", "The change that spin–orbit coupling makes to the gap is from HSE06 made self-consistent with it.", "HSE06's band edges weren't searched for again with the coupling, so its gap with that may really be narrower.", "Coordinates of k are in the reciprocal axes of the conventional cell."], "caution": "The crystal's structure or ground state is in some doubt; see the notes after the results.", "structure": {"cell": {"a": 6.646, "b": 11.925, "c": 11.557, "beta": 113.13}, "sites": [["Re", "4e", 0.029, 0.1391, 0.4358], ["Re", "4e", 0.0271, 0.0696, 0.649], ["Re", "4e", 0.298, 0.5189, 0.0604], ["Se", "4e", 0.2364, 0.7175, 0.9798], ["Se", "4e", 0.2756, 0.0532, 0.3392], ["Se", "4e", 0.2873, 0.585, 0.2646], ["Se", "4e", 0.3437, 0.1793, 0.6423], ["Br", "4e", 0.0848, 0.1542, 0.8705]], "relaxed_in": "r²SCAN", "starting_structure": "a measured one from the Crystallography Open Database"}, "values": {"band_gap_eV": 2.17, "gap_type": "indirect", "valence_top_at": "near k = (0.17, 0.11, 0.29)", "conduction_bottom_at": "near k = (0.4, 0, −0.29)", "least_direct_gap_eV": 2.26, "least_direct_gap_at": "near k = (0.25, 0, −0.43)", "band_gap_with_spin_orbit_eV": 1.97, "least_direct_gap_with_spin_orbit_eV": 2.06}, "ground_state": {"method": "r²SCAN", "program": "dft", "energy_above_hull_meV_per_atom": 0, "band_gap_eV": 1.66, "band_gap_with_spin_orbit_eV": 1.5, "magnetic_order": "none"}, "notes_on_the_results": {"notes": ["The remaining notes are on the crystal's structure and ground state.", "Its volume ends 7% larger than in the measured structure from which it began, which is beyond the usual error.", "Learned potentials relaxed some other structures of this formula and put them higher, and DFT didn't calculate them, so one may still be lower.", "The ground state's band edges weren't searched for again with spin–orbit coupling, so its gap with that may be too wide."]}, "run_times": {"this_property": ["HSE06 single point with band energies, 2 runs (32 atoms): 37 s (6 k-points, bands at 4 k-points) and 79 s (12 k-points, bands at 11 k-points) on 32 vCPUs (AMD EPYC).", "HSE06+SOC single point with band energies (32 atoms, 6 k-points, bands at 4 k-points): 6.3 min on 32 vCPUs (AMD EPYC).", "Together these used 4.4 vCPU-hours."]}}